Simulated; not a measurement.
{"formula": "Sr2ZnWO6", "space_group": "P2_1/c", "property": "point defect", "of": {"defect": "Fe on Zn's site"}, "method": {"name": "DD-RSH-CAM supercell at one k-point, with the atoms held where r²SCAN left them after a search in PBEsol, and corrected for its size", "program": "VASP 6.6.1, with our DFT code for the band gap and the permittivities, and pydefect 0.10.1 for the correction", "known_error": "Only four levels of V to Ni in semiconductors were checked, which were 0.5 eV from measured ones on average and up to 1.2."}, "notes": ["Charges from +4 to −2 were calculated, in a supercell of 80 atoms whose images lie 11.2 Å apart. There, at one mean-value k-point, away from Γ, VASP relaxed 38 defect structures with PBEsol, and then, with r²SCAN, the best at each charge that the defect held. A relaxation stops, often at its first step in the second functional, once it is predicted to gain under 4 meV more in the first or 8 meV in the second, and that gain is counted. One that runs out of steps may have up to 50 meV left. The size correction (after Kumagai and Oba) uses a static permittivity of 25 to 32 by axis.", "An electron that might trap itself beside it wasn't sought.", "The remaining notes are on the crystal's structure and ground state.", "In a wide-gap oxide of Ti, V, Nb, Ta, Mo or W, the gap in r²SCAN is typically 0 to 15% below the measured edge of absorption, by our tests.", "With spin–orbit coupling a gap in r²SCAN is usually too narrow, so it needn't be nearer the real one than the gap without."], "caution": "Some of these results are doubtful; see the notes after them.", "values": {"stable_charges": null, "transition_levels": null}, "structure": {"cell": {"a": 5.627, "b": 5.607, "c": 9.713, "beta": 125.35}, "sites": [["Sr", "4e", 0.2524, 0.017, 0.7495], ["Zn", "2a", 0, 0, 0], ["W", "2d", 0.5, 0, 0.5], ["O", "4e", 0.2077, 0.0063, 0.2609], ["O", "4e", 0.2666, 0.7173, 0.0273], ["O", "4e", 0.3125, 0.2373, 0.0279]], "relaxed_in": "r²SCAN", "starting_structure": "a measured one from the Crystallography Open Database"}, "ground_state": {"method": "r²SCAN", "program": "our DFT code", "energy_above_hull_meV_per_atom": 0, "magnetic_order": "none"}, "notes_on_the_results": {"notes": ["The perfect crystal gains by a distortion that a defect or a carrier set off in another calculation, so it is probably unstable at 0 K, and these numbers are for the undistorted form.", "VASP then ran DD-RSH-CAM on eight of the defect's structures and on the perfect cell, with the atoms held. Those are the states that were stable in r²SCAN or might become so, with any other spin that lay lowest in PBEsol but that neither of the two could hold, and the hybrid hasn't tested any other charge. The valence-band top is the perfect cell's highest level, moved by r²SCAN's step from its k-point to the true top, and the gap of 5.8 eV is DD-RSH-CAM's by our DFT code. These values leave out spin–orbit coupling, which narrows the ground state's gap by 0.10 eV. DD-RSH-CAM's share of exact exchange falls from 100% at short range to 23% at long range, which is the inverse of the crystal's electronic permittivity, and is half way between at 0.3 Å. Where a band edge is made of d levels whose shell isn't full, DD-RSH-CAM's gap can be far too wide: by 1 to 3 eV in the monoxides from MnO to NiO (Liu et al., 2020, J. Phys.: Condens. Matter 32, 015502). In our tests it is 0.7 eV too wide in TiO₂, whose shell is empty, and in LiCoO₂, whose cobalt has no moment, it is 6.5 eV where HSE06 gives 4.2.", "Its levels in DD-RSH-CAM aren't settled, since not every run finished soundly.", "Counting from the valence-band top, the study from r²SCAN's energies, in HSE06's gap of 4.6 eV, has (+3/+2) at 1.20 eV; (+2/+1) at 1.37 eV; (+1/0) at 3.12 eV; (0/−1) at 3.94 eV; (−1/−2) at 4.19 eV. That puts (+3/+2) 3.38 eV, (+2/+1) 3.22 eV, (+1/0) 1.46 eV, (0/−1) 0.64 eV and (−1/−2) 0.39 eV below HSE06's conduction-band bottom.", "These further numbers aren't settled. By DD-RSH-CAM's own states, at +4, +3, +2, +1, 0 and −1, (+4/+1) lies 0.65 eV above the valence-band top, (+1/0) lies 1.66 eV below the conduction-band bottom and (0/−1) lies 0.63 eV below the conduction-band bottom."]}, "run_times": {"this_property": ["Our DFT code, r²SCAN DFPT permittivity and Born charges with their ground state (20 atoms, 36 k-points, further k-points of its own for the field's response): 20 s on 16 vCPUs (AMD EPYC).", "Our DFT code, RPA@r²SCAN dielectric matrix at one q-point with its ground state (20 atoms, 2 k-points, 1,043 empty bands, 150 eV screening cutoff): 26 s on 16 vCPUs (AMD EPYC).", "Our DFT code, DD-RSH-CAM single point (20 atoms, 24 k-points): 53 s on 16 vCPUs (AMD EPYC).", "Our DFT code, DD-RSH-CAM's screened stand-in single point with band energies (20 atoms, 24 k-points, bands at 6 k-points): 2.7 min on 16 vCPUs (AMD EPYC).", "Our DFT code, r²SCAN single point (20 atoms, 36 k-points): 8 s on 4 vCPUs (AMD EPYC 9R45).", "Our DFT code, HSE06 single point with band energies (20 atoms, 24 k-points, bands at 6 k-points): 1.9 min on 16 vCPUs (AMD EPYC).", "Our DFT code, r²SCAN single point with band energies (20 atoms, 80 k-points, bands at 4 k-points): 14 s on 4 vCPUs (AMD EPYC).", "Our DFT code, r²SCAN DFPT Γ-point phonons, permittivity and Born charges with their ground state (20 atoms, 36 k-points, further k-points of its own for the field's response): 29 s on 16 vCPUs (AMD EPYC).", "pydefect, finite-size charge corrections, 46 runs: 2 to 3 s each on 4 vCPUs, summing to 1.9 min.", "Its runs, timed or not, include those on the perfect crystal, and the semilocal search for the defect's structures."]}}